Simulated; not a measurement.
{"formula": "Ba2ZnSb2", "space_group": "Ibam", "property": "point defect", "of": {"defect": "K on Ba's site"}, "method": {"name": "r²SCAN+rVV10 supercell at one k-point, searched from several starting structures in PBEsol, corrected for its size, and set against HSE06's band edges", "program": "VASP 6.6.1, with our DFT code for the band edges and the permittivity, and pydefect 0.10.1 for the correction", "known_error": "Twenty-four acceptors' levels were 0.26 eV from measured ones on average, and mostly too deep; formation energies were 0.5 eV off for Schottky and Frenkel pairs, nearly all in halides, and a like calculation of neutral oxygen vacancies was 0.8 eV off."}, "notes": ["Charges from +1 to −1 were calculated, in a supercell of 50 atoms whose images lie 13.1 Å apart. There, at one mean-value k-point, away from Γ, VASP relaxed eight defect structures with PBEsol, and then, with r²SCAN+rVV10, the best at each charge that the defect held. A relaxation stops, often at its first step in the second functional, once it is predicted to gain under 4 meV more in the first or 8 meV in the second, and that gain is counted. One that runs out of steps may have up to 50 meV left. The size correction (after Kumagai and Oba) uses a static permittivity of 16 to 23 by axis.", "Only the nearest neighbours are listed, so longer bonds may be left out.", "The remaining notes are on the crystal's structure and ground state.", "Without spin–orbit coupling, a narrow gap in r²SCAN+rVV10 of a compound of Sb, Te, Hg or Tl can be too wide as well as too narrow.", "With spin–orbit coupling a gap in r²SCAN+rVV10 is usually too narrow, so it needn't be nearer the real one than the gap without."], "structure": {"cell": {"a": 7.197, "b": 14.161, "c": 6.966}, "sites": [["Ba", "8j", 0.2038, 0.3632, 0], ["Zn", "4a", 0, 0, 0.25], ["Sb", "8j", 0.2054, 0.1104, 0]], "relaxed_in": "r²SCAN+rVV10", "starting_structure": "a measured one from the Crystallography Open Database"}, "values": {"host_band_gap_eV": 0.8, "stable_charges": [0, -1], "transition_levels": [{"charges": "0/-1", "above_valence_band_eV": 0.02, "below_conduction_band_eV": 0.78, "kind": "shallow acceptor"}], "formation_energy_with_fermi_level_at_valence_band_top_eV": {"0": 0.51, "-1": 0.52}, "formation_energy_with_fermi_level_in_mid_gap_eV": 0.12, "growth_for_these_energies": {"favours_the_defect": "most", "chemical_potentials_from_elements_at_0_K_eV": {"K": -0.71, "Ba": -2.09}, "in_equilibrium_with": ["solid KSb from the Materials Project", "solid KZnSb from the Materials Project"]}}, "ground_state": {"method": "r²SCAN+rVV10", "program": "our DFT code", "energy_above_hull_meV_per_atom": 0, "magnetic_order": "none"}, "notes_on_the_results": {"notes": ["Aligned by the mean electrostatic potential, HSE06's valence-band top lies 0.15 eV below r²SCAN+rVV10's, and its conduction-band bottom 0.16 eV above r²SCAN+rVV10's, whose gap is 0.48 eV with the supercell's settings. These values leave out spin–orbit coupling, which narrows the ground state's gap by 0.20 eV. Unless it is said below, a deep level stays put while those edges move, so its depth changes by that edge's shift.", "The level (0/−1) is shallow: no deeper state of its hole was found by a search that began in PBEsol, and a hydrogen-like model with a calculated band mass of 0.47 free-electron masses binds it by roughly 0.019 eV.", "At a charge of −1, it has 2 Zn at 3.33 Å, 6 Sb at 3.55 to 3.71 Å and 2 Ba at 4.44 Å, where Ba had 2 Zn at 3.37 Å, 6 Sb at 3.56 to 3.63 Å and 2 Ba at 4.55 Å.", "With the Fermi level less than 0.28 eV below the conduction-band bottom its energy is below zero, so it would form until it had pushed the Fermi level back."]}, "run_times": {"this_property": ["Our DFT code, r²SCAN single point, 2 runs (10 atoms): 12 s (32 k-points) and 15 s (128 k-points) on 4 vCPUs (AMD EPYC).", "Our DFT code, r²SCAN single point with band energies (10 atoms, 72 k-points, bands at 80 k-points): 10 s on 16 vCPUs (AMD EPYC).", "Our DFT code, r²SCAN single point with band energies, 2 runs (10 atoms): 9 s (48 k-points, bands at 4 k-points) and 18 s (72 k-points, bands at 22 k-points) on 4 vCPUs.", "Our DFT code, HSE06 single point with band energies (10 atoms, 48 k-points, bands at 2 k-points): 3.6 min on 16 vCPUs (AMD EPYC).", "Our DFT code, r²SCAN DFPT Γ-point phonons, permittivity and Born charges with their ground state (10 atoms, 128 k-points, further k-points of its own for the field's response): 8.3 min on 4 vCPUs (Intel Xeon 6975P-C).", "pydefect, finite-size charge corrections, 7 runs: 2 to 4 s each on 4 vCPUs (AMD EPYC), summing to 21 s.", "Its runs, timed or not, include those on the perfect crystal, and any on an element, but not those behind its hull of competing phases."]}}